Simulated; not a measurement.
{"formula": "Ca4InO5", "space_group": "I4/m", "property": "Bader charges", "method": {"name": "r²SCAN, with Bader's analysis of the density", "program": "our DFT code", "known_error": "In our tests on over 100 crystals, our DFT code's and VASP's mean charges of an element differed by 0.01 e in the median, and by about 0.3 e at most, in perchlorates, where our DFT code's match a calculation with all the electrons."}, "notes": ["Sites are numbered by element in the order of the structure's list, and are given only where an element's atoms differ by 0.05 e or more.", "A Bader charge is not an oxidation state: in a salt it's usually smaller, and in an alloy it also counts how the atoms share the space.", "Our own script averages the atoms' charges, and gives any maximum of the density on a bond between two like atoms of a non-metal or metalloid to those atoms.", "Electrons between the atoms, as in an electride, count as an atom's unless the density has a maximum there."], "structure": {"cell": {"a": 7.665, "c": 4.774}, "sites": [["Ca", "8h", 0.1988, 0.3969, 0], ["In", "2a", 0, 0, 0], ["O", "2b", 0, 0, 0.5], ["O", "8h", 0.1049, 0.6908, 0]], "relaxed_in": "r²SCAN", "starting_structure": "a calculated one from the Alexandria database"}, "values": {"mean_charges_e": {"Ca": 1.54, "In": 1.19, "O": -1.47}, "charges_of_unlike_sites_e": {"O1": -1.4, "O2": -1.48}, "mean_basin_volumes_Å3": {"Ca": 11.6, "In": 17.5, "O": 15.3}}, "ground_state": {"method": "r²SCAN", "program": "our DFT code", "energy_above_hull_meV_per_atom": 124, "magnetic_order": "none"}, "run_times": {"this_property": ["Our DFT code, r²SCAN single point with Bader charges (10 atoms, 768 k-points): 17 s on 4 vCPUs (AMD EPYC)."]}}